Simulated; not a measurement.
{"material": "amorphous SiO₂/largely crystalline HfO₂ with an oxide layer of 75% Nb and 25% Li", "family": "dipole layers between amorphous silica and largely crystalline hafnia", "design": {"dopant": "Li", "codopant": "Nb", "share": 75}, "added_cations_1e14_per_cm2": {"Li": 1.81, "Nb": 5.44}, "method": "Learned potentials made this structure. NEP89 quenched the two films, and PET-MAD relaxed them, and then, with every mass set to 25 u, melted the middle of the stack at 5000 K, held it at 3200 K for 4.5 ps, cooled it to 1400 K in 9 ps and then to 100 K, and relaxed it. r²SCAN at 500 eV (PAW, Γ point, dipole correction) then relaxed it for up to 12 steps, towards 0.12 eV/Å. Atoms tagged 0 stayed where the potentials put them, and those tagged 2 moved as one body. The undoped stacks' and crystalline oxides' values were calculated beforehand in the DFT code, with the same PAW files. A threshold shift is the vacuum step of a blank, which is the same stack with a layer of HfO₂, less this stack's.", "check_against_measurements": "This method missed its check: for six elements, differences between mean shifts were 0.32 V off, where 0.25 was allowed and predicting no change gives 0.44. That supports a large change's direction, and not its size. The other quantities are unchecked. No measured shift was compared for Li. No measured shift was compared for Nb.", "limits": "There is no silicon channel, gate metal or fixed charge, and the layer was put at the interface by hand. The potentials have no explicit long-range electrostatics. PET-MAD's energies favour large dipoles more than r²SCAN's do, so it probably exaggerates differences between layers. The slab's free faces can set its gap. The melt's height is fixed by an assumed volume for each oxide, which the added thickness mostly repeats.", "note": "This is one small glass. Its step scatters from glass to glass by 0.6 to 1.2 V, depending on the layer, so only the mean of many is a prediction. A state's shares are as the DFT code divides it among the atoms, and another division would give other shares.", "zero_of_the_shifts": "The blank only adds HfO₂ to HfO₂, which should shift nothing, yet its vacuum step lies 0.26 ± 0.05 V from that of the stack with no layer, for an unknown cause. So the zero of these shifts is unsure by about that much, and those from the blank were mostly more negative than the measured ones.", "threshold_shift_of_all_cells_V": {"mean": -0.38, "standard_error": 0.066, "cells": 128, "mean_from_the_stack_with_no_layer": -0.116}, "r2SCAN": {"vacuum_step_hafnia_less_silica_eV": -1.302, "slab_gap_eV": 3.23, "highest_filled_state_shares": {"Si": 0.0, "O": 0.96, "Hf": 0.04, "Li": 0.0, "Nb": 0.0}, "lowest_empty_state_shares": {"Si": 0.01, "O": 0.35, "Hf": 0.07, "Li": 0.01, "Nb": 0.57}, "threshold_shift_V": -0.178, "largest_force_left_eV_per_angstrom": 0.137, "dopants": {"Li": {"effective_coordination_number": 3.35, "oxygen_bond_angstrom": 1.987, "share_of_its_oxygens_on_Si": 0.5, "share_of_its_oxygens_on_Hf": 0.33}, "Nb": {"effective_coordination_number": 4.85, "oxygen_bond_angstrom": 1.934, "share_of_its_oxygens_on_Si": 0.25, "share_of_its_oxygens_on_Hf": 0.68}}, "Si_O_Si_bridges": 42, "oxygens_on_one_Si": 12, "O_O_bonds": 0}, "structure_from_the_learned_potentials": {"cell_angstrom": [10.5, 10.5, 29.0], "elements": "Si O Si O O O O O O Si O O Si O O O Si O O O Si O O O Si O O O O O Si O Si Si Si Si Si Si O O O O O Si Si O O O Si O O Si O Si Si O O Si O Si O O O O Si O O O O O Si O O Hf O O O O O O O O Hf Hf O Hf O O Hf O O O O O O O O O Hf Hf Hf Hf Hf Hf Hf O Hf O O O O O Hf Hf Hf Hf O O O Hf O O O Hf O O O Hf O O O O O Hf Hf O O O O Hf O Hf O O Li O O O Nb Nb Nb Nb O O Li Nb Nb O O O O O O O O O O O", "tags": "001010011000010001111111000001010000111000110110110101100110010001101110211221221112112121212112221212111221111211212211222211222212122112121221111111111111111111111111", "positions_angstrom": [[4.132, 8.754, 5.82], [2.688, 8.373, 5.118], [9.517, 0.608, 12.829], [7.721, 10.191, 6.181], [8.593, 7.655, 12.666], [3.812, 10.216, 6.428], [1.936, 1.716, 5.938], [4.069, 2.882, 10.107], [3.672, 0.403, 10.563], [5.612, 3.394, 6.532], [0.353, 2.418, 8.028], [10.269, 0.332, 6.534], [8.254, 7.881, 8.356], [9.598, 2.848, 10.206], [8.756, 3.938, 7.791], [3.432, 5.638, 8.238], [9.342, 2.672, 8.622], [1.61, 1.985, 10.459], [2.51, 8.591, 12.153], [6.791, 2.67, 10.345], [3.777, 8.043, 11.294], [5.49, 5.006, 10.111], [8.74, 0.413, 14.297], [1.417, 6.289, 9.916], [0.407, 1.832, 6.49], [3.043, 1.366, 8.208], [9.001, 9.326, 8.338], [4.945, 4.82, 6.109], [0.233, 7.231, 5.44], [9.408, 5.803, 10.909], [9.237, 6.753, 5.878], [3.438, 7.925, 9.718], [8.638, 3.799, 6.164], [2.546, 6.866, 8.863], [3.883, 5.871, 6.683], [1.753, 7.31, 5.966], [0.514, 5.806, 11.202], [7.202, 1.891, 11.714], [3.786, 0.43, 13.225], [9.83, 2.774, 5.663], [2.514, 5.866, 5.788], [5.71, 3.415, 8.136], [0.879, 4.258, 11.568], [1.863, 2.738, 16.238], [7.04, 8.724, 5.962], [5.037, 4.305, 12.638], [10.491, 9.804, 12.673], [8.46, 1.379, 8.144], [5.516, 3.453, 9.698], [10.467, 1.924, 12.558], [4.424, 7.41, 6.708], [8.229, 6.861, 11.343], [5.634, 8.903, 5.158], [5.37, 5.519, 11.622], [0.398, 2.754, 11.213], [9.16, 6.843, 7.501], [8.917, 5.226, 5.45], [3.042, 1.679, 9.793], [7.883, 7.533, 9.887], [3.354, 1.25, 6.639], [6.888, 8.104, 7.484], [0.678, 6.771, 12.497], [7.098, 3.296, 5.867], [4.581, 2.198, 6.128], [8.854, 0.055, 7.294], [4.99, 9.063, 11.668], [5.874, 1.05, 12.059], [1.863, 7.658, 7.585], [6.834, 6.141, 11.935], [4.199, 6.594, 11.845], [4.592, 0.13, 11.855], [8.114, 7.74, 5.215], [9.203, 1.591, 23.827], [6.224, 3.824, 14.075], [7.794, 4.992, 20.128], [6.394, 1.589, 23.878], [9.204, 5.093, 23.825], [10.396, 5.702, 19.971], [1.464, 3.34, 22.066], [3.959, 8.59, 23.829], [5.059, 4.267, 19.107], [7.152, 9.887, 17.538], [1.164, 9.875, 16.476], [10.498, 10.338, 23.454], [6.159, 7.225, 17.521], [3.537, 0.959, 18.704], [3.954, 1.596, 23.823], [3.586, 5.109, 16.575], [7.831, 1.591, 22.355], [1.803, 8.246, 17.428], [3.995, 6.839, 21.869], [2.041, 9.611, 14.667], [9.21, 8.592, 23.828], [2.874, 2.218, 15.125], [8.878, 6.527, 17.772], [3.951, 5.094, 23.829], [6.393, 5.089, 23.879], [3.989, 3.347, 21.869], [8.667, 6.867, 19.729], [5.248, 6.84, 23.454], [10.188, 5.086, 16.836], [2.582, 5.091, 22.353], [6.862, 3.232, 19.072], [1.475, 7.043, 19.43], [5.31, 9.012, 16.988], [6.714, 3.34, 22.065], [0.001, 6.84, 23.45], [10.345, 1.632, 19.886], [7.615, 8.635, 20.163], [8.951, 5.591, 15.39], [4.825, 9.73, 18.868], [9.24, 3.339, 21.871], [0.276, 3.734, 20.211], [9.832, 1.623, 17.947], [7.831, 5.091, 22.354], [0.706, 10.133, 20.12], [9.243, 10.339, 21.87], [1.144, 5.091, 23.876], [2.68, 2.821, 17.727], [6.692, 10.386, 19.445], [1.144, 1.589, 23.882], [6.4, 8.592, 23.88], [6.717, 10.339, 22.062], [5.243, 3.341, 23.452], [2.483, 1.384, 20.297], [7.533, 2.961, 12.891], [6.719, 6.842, 22.068], [5.251, 10.339, 23.453], [1.467, 10.341, 22.066], [3.994, 10.337, 21.871], [6.363, 5.643, 14.867], [9.244, 6.842, 21.868], [3.527, 0.123, 16.712], [2.586, 8.592, 22.354], [2.58, 1.591, 22.355], [1.463, 0.152, 18.373], [2.153, 4.726, 20.041], [1.47, 6.842, 22.06], [10.317, 8.333, 19.614], [10.494, 3.339, 23.455], [4.098, 7.831, 15.869], [7.835, 8.591, 22.356], [1.15, 8.589, 23.877], [2.223, 8.746, 20.285], [7.011, 7.326, 13.677], [5.672, 10.13, 15.322], [7.567, 1.568, 20.241], [10.158, 8.848, 15.262], [2.654, 6.814, 16.32], [4.278, 0.878, 14.979], [3.469, 4.759, 18.467], [1.147, 8.502, 13.434], [1.265, 5.923, 17.656], [0.712, 1.556, 16.367], [9.605, 6.482, 13.831], [7.252, 6.1, 16.51], [8.491, 9.633, 15.74], [8.008, 2.141, 17.761], [7.069, 4.498, 17.369], [3.425, 6.611, 18.716], [7.534, 8.113, 15.446], [8.374, 0.764, 11.678], [5.413, 1.696, 18.889], [10.222, 3.632, 18.255], [1.023, 4.03, 15.808], [5.484, 2.315, 15.06], [1.554, 6.983, 14.855], [9.656, 10.195, 17.246]]}, "structure_after_r2SCAN": {"cell_angstrom": [10.5, 10.5, 29.0], "elements": "Si O Si O O O O O O Si O O Si O O O Si O O O Si O O O Si O O O O O Si O Si Si Si Si Si Si O O O O O Si Si O O O Si O O Si O Si Si O O Si O Si O O O O Si O O O O O Si O O Hf O O O O O O O O Hf Hf O Hf O O Hf O O O O O O O O O Hf Hf Hf Hf Hf Hf Hf O Hf O O O O O Hf Hf Hf Hf O O O Hf O O O Hf O O O Hf O O O O O Hf Hf O O O O Hf O Hf O O Li O O O Nb Nb Nb Nb O O Li Nb Nb O O O O O O O O O O O", "tags": "001010011000010001111111000001010000111000110110110101100110010001101110211221221112112121212112221212111221111211212211222211222212122112121221111111111111111111111111", "positions_angstrom": [[4.132, 8.754, 5.82], [2.688, 8.373, 5.118], [9.766, 0.647, 12.667], [7.721, 10.191, 6.181], [8.536, 7.878, 12.535], [3.812, 10.216, 6.428], [1.936, 1.716, 5.938], [4.237, 2.794, 10.149], [3.731, 0.389, 10.638], [5.612, 3.394, 6.532], [0.353, 2.418, 8.028], [10.269, 0.332, 6.534], [8.254, 7.881, 8.356], [9.684, 2.904, 10.188], [8.756, 3.938, 7.791], [3.432, 5.638, 8.238], [9.342, 2.672, 8.622], [1.726, 2.071, 10.406], [2.71, 8.55, 12.062], [6.996, 2.7, 10.204], [3.952, 7.997, 11.196], [5.57, 4.969, 10.145], [9.069, 0.517, 14.154], [1.432, 6.372, 9.942], [0.407, 1.832, 6.49], [3.043, 1.366, 8.208], [9.001, 9.326, 8.338], [4.945, 4.82, 6.109], [0.233, 7.231, 5.44], [9.465, 5.891, 10.93], [9.237, 6.753, 5.878], [3.548, 7.87, 9.645], [8.638, 3.799, 6.164], [2.546, 6.866, 8.863], [3.883, 5.871, 6.683], [1.753, 7.31, 5.966], [0.554, 5.88, 11.229], [7.446, 1.888, 11.541], [4.369, 0.095, 13.275], [9.83, 2.774, 5.663], [2.514, 5.866, 5.788], [5.71, 3.415, 8.136], [0.965, 4.342, 11.542], [2.429, 2.676, 15.885], [7.04, 8.724, 5.962], [5.26, 4.29, 12.733], [10.761, 9.872, 12.478], [8.46, 1.379, 8.144], [5.636, 3.432, 9.695], [10.652, 2.001, 12.494], [4.424, 7.41, 6.708], [8.254, 6.918, 11.314], [5.634, 8.903, 5.158], [5.501, 5.473, 11.657], [0.521, 2.841, 11.151], [9.16, 6.843, 7.501], [8.917, 5.226, 5.45], [3.149, 1.657, 9.802], [7.839, 7.499, 9.853], [3.354, 1.25, 6.639], [6.888, 8.104, 7.484], [0.703, 6.854, 12.524], [7.098, 3.296, 5.867], [4.581, 2.198, 6.128], [8.854, 0.055, 7.294], [5.226, 8.99, 11.404], [6.113, 1.022, 11.828], [1.863, 7.658, 7.585], [6.987, 6.046, 11.957], [4.357, 6.577, 11.844], [4.86, 0.038, 11.736], [8.114, 7.74, 5.215], [9.761, 1.665, 23.478], [6.72, 3.986, 13.962], [8.334, 5.052, 19.792], [6.952, 1.662, 23.529], [9.762, 5.167, 23.476], [10.942, 5.78, 19.646], [2.022, 3.414, 21.717], [4.517, 8.663, 23.48], [5.509, 4.303, 18.838], [7.636, 9.973, 17.433], [1.396, 9.828, 16.218], [11.056, 10.412, 23.105], [6.761, 7.265, 17.495], [4.072, 0.974, 18.419], [4.512, 1.67, 23.474], [4.137, 5.189, 16.222], [8.389, 1.664, 22.006], [2.243, 8.261, 17.156], [4.553, 6.913, 21.52], [2.36, 9.587, 14.523], [9.767, 8.665, 23.479], [3.51, 2.132, 14.838], [9.484, 6.489, 17.437], [4.509, 5.167, 23.48], [6.951, 5.163, 23.53], [4.546, 3.42, 21.52], [9.206, 6.93, 19.373], [5.806, 6.914, 23.105], [10.874, 5.188, 16.288], [3.14, 5.165, 22.004], [7.335, 3.309, 18.824], [2.004, 7.146, 19.068], [5.894, 8.992, 16.842], [7.272, 3.414, 21.716], [0.558, 6.914, 23.101], [10.861, 1.745, 19.471], [8.172, 8.696, 19.878], [9.334, 5.537, 15.081], [5.31, 9.73, 18.67], [9.798, 3.413, 21.522], [0.827, 3.836, 19.809], [10.288, 1.798, 17.569], [8.388, 5.164, 22.005], [1.244, 10.244, 19.772], [9.801, 10.412, 21.521], [1.702, 5.164, 23.527], [3.231, 2.83, 17.374], [7.131, 10.439, 19.347], [1.701, 1.663, 23.533], [6.958, 8.665, 23.531], [7.275, 10.413, 21.713], [5.801, 3.414, 23.103], [2.948, 1.42, 19.961], [7.812, 2.975, 12.681], [7.277, 6.915, 21.719], [5.809, 10.412, 23.104], [2.025, 10.414, 21.717], [4.551, 10.411, 21.522], [6.742, 5.829, 14.746], [9.801, 6.915, 21.519], [4.365, 0.168, 16.464], [3.144, 8.665, 22.005], [3.138, 1.664, 22.006], [2.015, 0.163, 18.008], [2.706, 4.772, 19.699], [2.028, 6.916, 21.711], [10.846, 8.422, 19.238], [11.052, 3.413, 23.106], [4.676, 7.963, 15.584], [8.393, 8.664, 22.006], [1.708, 8.662, 23.528], [2.751, 8.83, 19.943], [7.024, 7.527, 13.651], [6.577, 10.228, 15.183], [8.132, 1.622, 19.916], [10.427, 8.835, 14.975], [3.234, 6.905, 16.054], [5.011, 0.929, 14.829], [3.966, 4.822, 18.108], [1.322, 8.561, 13.342], [1.895, 5.876, 17.372], [1.242, 1.534, 16.025], [9.566, 6.943, 13.812], [7.759, 6.129, 16.345], [8.647, 9.796, 15.581], [8.469, 2.305, 17.442], [7.421, 4.524, 17.113], [3.982, 6.706, 18.324], [7.956, 8.114, 15.37], [8.614, 0.752, 11.519], [5.904, 1.729, 18.749], [10.788, 3.781, 17.816], [1.624, 3.97, 15.389], [6.124, 2.434, 14.97], [1.908, 6.901, 14.78], [10.0, 10.352, 16.922]]}, "run_times": ["melt and quench of 2 cells with the learned potential PET-MAD, 64 runs (168 atoms): 2,368 to 6,025 s each on 4 vCPUs (AMD EPYC, Intel Xeon).", "r²SCAN relaxation, 128 runs (168 atoms): 86 to 1,017 s each on 16 vCPUs (AMD EPYC, Intel Xeon).", "HSE06 single point, 4 runs (168 atoms): 381 to 480 s each on 16 vCPUs (AMD EPYC)."]}